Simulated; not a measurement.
{"formula": "Cs2TlBr5", "space_group": "Pnma", "property": "orbital make-up of the electronic states", "method": {"name": "r²SCAN+rVV10, with Löwdin's projections of the states", "program": "our DFT code", "known_error": "In our tests on 61 crystals, our DFT code and VASP agreed within 0.05 eV on a centre and 1 point on a share nine times in ten, but another choice of orbitals often changes a share by 10 to 60% of itself, and typically moves a centre by 0.1 eV, or by 0.3 for an early metal's d and 0.7 for a metal's p."}, "notes": ["Our DFT code projects the states on free atoms' orbitals, made orthogonal by Löwdin's method, and our own script averages over energy, so counts and shares are approximate.", "A shell's centre is the mean energy of the middle 80% of its filled states, over all its element's atoms, and its marks are the means around their 10% and 90% points. Its count includes its share of the bonds, so a formally empty shell has one too.", "Energies are from the valence-band top, and states are counted down to −17 eV. A shell may have gaps between its marks, so its centre is a mean and needn't be a level. Weight in a distant band can pull a mark far out, and the centre too.", "The shares of the highest filled and the lowest empty state are means over any states that are degenerate with them. Those within 0.3 eV can differ, since a flatter band nearby can outweigh that state.", "The rest of the states lies in shells that aren't named, such as most elements' outer s, or in no orbital, as between the atoms. Most metals' empty p shells aren't projected on, so their neighbours' counts and shares take in part of that weight.", "The empty d shell of Cs isn't projected on, so the other atoms' shares take in part of that weight.", "These states are calculated without spin–orbit coupling, which would split Br 4p, Cs 5p and Tl 6p.", "The remaining notes are on the crystal's structure and ground state.", "The gap of a halide in r²SCAN+rVV10 is typically 25 to 35% too narrow, by our tests."], "structure": {"cell": {"a": 13.193, "b": 7.773, "c": 23.323}, "sites": [["Cs", "4c", 0.0346, 0.25, 0.2303], ["Cs", "4c", 0.2273, 0.25, 0.6877], ["Cs", "4c", 0.3799, 0.25, 0.4662], ["Cs", "4c", 0.3833, 0.25, 0.9015], ["Tl", "4c", 0.0565, 0.25, 0.8608], ["Tl", "4c", 0.3966, 0.25, 0.0889], ["Br", "4c", 0.0898, 0.25, 0.3848], ["Br", "4c", 0.1398, 0.25, 0.969], ["Br", "4c", 0.3047, 0.25, 0.1871], ["Br", "4c", 0.472, 0.25, 0.7555], ["Br", "8d", 0.0823, 0.5066, 0.1068], ["Br", "8d", 0.1348, 0.0347, 0.5356], ["Br", "8d", 0.1893, -0.0009, 0.8252]], "relaxed_in": "r²SCAN+rVV10", "starting_structure": "a measured one from the Crystallography Open Database"}, "values": {"filled_shells": {"Cs 5p": {"electrons_per_atom": 6.0, "centre_eV": -6.73, "lower_mark_eV": -6.9, "upper_mark_eV": -6.5}, "Tl 6s": {"electrons_per_atom": 1.1, "centre_eV": -5.89, "lower_mark_eV": -11.4, "upper_mark_eV": -5.1}, "Tl 6p": {"electrons_per_atom": 1.4, "centre_eV": null, "lower_mark_eV": null, "upper_mark_eV": -1.8}, "Br 4p": {"electrons_per_atom": 5.5, "centre_eV": -1.3, "lower_mark_eV": -3.1, "upper_mark_eV": -0.4}}, "shares_within_0.3_eV_of_the_valence_band_top_percent": {"Br 4p": 98, "the rest": 2}, "shares_within_0.3_eV_of_the_conduction_band_bottom_percent": {"Br 4p": 52, "Tl 6s": 39, "Tl 6p": 1, "the rest": 9}, "shares_of_the_highest_filled_state_percent": {"Br 4p": 98, "the rest": 2}, "shares_of_the_lowest_empty_state_percent": {"Br 4p": 48, "Tl 6s": 37, "Tl 6p": 1, "the rest": 14}}, "ground_state": {"method": "r²SCAN+rVV10", "program": "our DFT code", "energy_above_hull_meV_per_atom": 5, "magnetic_order": "none"}, "notes_on_the_results": {"notes": ["Part of Tl 6p lies far down, among the s bands, which pull its lower mark down to −14.2 eV, and can pull its centre too, which comes out at −5.74 eV, so neither is given as a value.", "The highest energy at which Cs 5p holds most of the states is −6.51 eV, and the next band begins 0.35 eV above that."]}, "run_times": {"this_property": ["Our DFT code, r²SCAN+rVV10 single point with density of states (64 atoms, 36 k-points, 105-point k-mesh for the density of states): 9.1 min on 16 vCPUs (AMD EPYC)."]}}